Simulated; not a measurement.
{"property": "how strain changes a point defect's energies", "host": "fluorite-type NiSi2", "formula": "NiSi2", "defect": "Sn on a site of Ni", "symbol": "Sn_Ni", "method": "Plane-wave PAW DFT, in a supercell of 96 sites with 6×6×6 k-points, Methfessel–Paxton smearing of 0.2 eV and the defect's own symmetry, at 0 K and without vibrations, dispersion or spin–orbit coupling. It started on that site and was rattled and relaxed, and no other site was searched. PBEsol relaxed the atoms to 0.005 eV/Å without strain, and to 0.01 at each strain of the series. r²SCAN and RPBE each moved the atoms again, without strain. Each method has its own lattice and elastic constants, and its cutoff's middle is 390 eV in PBEsol, 570 eV in r²SCAN and 390 eV in RPBE. Each relaxed cell was searched for lower electronic states of that symmetry. A strained one starts from the unstrained structure and magnetic order, so another form may come lower under strain. Dipoles come from the stress less the perfect supercell's, averaged over the defect's own symmetry.", "known_error": "On about 4×4×4 k-points the main method (PBEsol, or RPBE in Fe, Co and Ni) missed 63 measured volumes of solutes and vacancies in elemental metals by just over 25% of their mean size on average, with every clear sign right, which narrowly fails a mark that was set beforehand. It was worst in iron and for both vacancies that were checked, whose contractions came out about twice the measured ones. No compound was checked. The series' departures from straight lines depend on the k-mesh, and are unsure.", "definitions": "Strain and stress are positive in tension. The conventional cell's a lies along x and its b in the plane of x and y, and tensors are listed as xx, yy, zz, yz, xz and xy. The elastic dipole is minus the formation energy's slope in the strain, with the atoms' chemical potentials fixed. The relaxation volume is that energy's slope in the pressure, where 1 Å³ is 6.24 meV/GPa. It's the crystal's change of volume at a fixed number of sites. An atom's listed neighbours are only its nearest, and may leave out bonds that are over about a tenth longer. Under biaxial strain the crystal is a film on the named plane with a free face, and under uniaxial stress a bar along the named direction with free sides, both by linear elasticity.", "notes": [], "host_crystal": {"space_group": "Fm-3m", "a_b_c_Å": {"PBEsol": [5.39, 5.39, 5.39], "r²SCAN": [5.386, 5.386, 5.386], "RPBE": [5.479, 5.479, 5.479]}, "volume_per_atom_Å3": {"PBEsol": 13.05, "r²SCAN": 13.02, "RPBE": 13.7}, "bulk_modulus_GPa": {"PBEsol": 160, "r²SCAN": 162, "RPBE": 138}, "elastic_constants_in_PBEsol_GPa": {"C11": 198, "C12": 141, "C44": 81}}, "structure_in_PBEsol": {"point_group_within_0.04_Å": "m-3m", "in_words": "One Sn has 8 Si at 2.61 Å, and lies on a site of Ni, which in the perfect crystal has 8 neighbours at a mean 2.33 Å.", "nearest_atoms_Å": ["Sn 0.00 0.00 0.00", "Si 1.51 1.51 1.51", "Si -1.51 1.51 -1.51", "Si -1.51 -1.51 1.51", "Si -1.51 -1.51 -1.51", "Si 1.51 1.51 -1.51", "Si 1.51 -1.51 1.51", "Si 1.51 -1.51 -1.51", "Si -1.51 1.51 1.51"]}, "Bader_charges_and_volumes_in_PBEsol": "Sn +0.18 e and 18.2 Å³; the perfect host's Ni -0.98 e and 13.4 Å³; the perfect host's Si +0.49 e and 12.9 Å³", "elastic_dipole_eV": {"PBEsol": [26.2, 26.2, 26.2, 0.0, 0.0, 0.0], "r²SCAN": [28.3, 28.3, 28.3, 0.0, 0.0, 0.0], "RPBE": [24.2, 24.2, 24.2, 0.0, 0.0, 0.0]}, "relaxation_volume_Å3": {"PBEsol": 26.2, "r²SCAN": 28.0, "RPBE": 28.1}, "slopes_of_the_formation_energy": {"meV_per_%_of_biaxial_strain": {"(0 0 1)": {"PBEsol": -150, "r²SCAN": -173, "RPBE": -141}}, "meV_per_%_of_strain_under_uniaxial_stress": {"[1 0 0]": {"PBEsol": -44, "r²SCAN": -51, "RPBE": -41}}}, "agreement_of_the_methods": "Each of the defect's volumes and slopes has 3 methods. Of the 3 that aren't close to zero, they agree on every sign, and their range is a median 19% of the largest size.", "series_in_PBEsol": {"hydrostatic_pressure": {"volume_change_%": [-1.5, 0.0, 1.5], "pressure_GPa": [2.49, 0.0, -2.32], "defect": {"change_in_formation_energy_meV": [399, 0, -387], "mean_distance_from_Sn_to_its_8_nearest_Si_Å": [2.596, 2.613, 2.629]}}, "biaxial_strain_on_(0 0 1)": {"strain_%": [-2.0, -1.0, 0.0, 1.0, 2.0], "stress_GPa": [-3.0, -1.44, 0.0, 1.37, 2.76], "volume_change_per_unit_strain": 0.57, "defect": {"change_in_formation_energy_meV": [425, 195, 0, -102, -145], "mean_distance_from_Sn_to_its_8_nearest_Si_Å": [2.602, 2.606, 2.613, 2.619, 2.625]}}, "uniaxial_stress_along_[1 0 0]": {"strain_%": [-1.0, 0.0, 1.0], "stress_GPa": [-0.8, 0.0, 0.81], "volume_change_per_unit_strain": 0.17, "defect": {"change_in_formation_energy_meV": [61, 0, -28], "mean_distance_from_Sn_to_its_8_nearest_Si_Å": [2.61, 2.613, 2.614]}}}, "run_times": ["PBEsol relaxation, in the DFT code (96 atoms): 31 s on 16 vCPUs (Intel Xeon).", "PBEsol relaxation and search for lower states of the perfect supercell, in the DFT code (96 atoms): 55 s on 16 vCPUs (AMD EPYC).", "PBEsol relaxation and search for lower states, in the DFT code (96 atoms): 193 s on 16 vCPUs (AMD EPYC).", "PBEsol relaxations and searches for lower states under strain of the perfect supercell, in the DFT code, 3 runs (96 atoms): 97 to 246 s each on 16 vCPUs (AMD EPYC).", "PBEsol relaxations and searches for lower states under strain, in the DFT code, 3 runs (96 atoms): 166 to 379 s each on 16 vCPUs (AMD EPYC, Intel Xeon).", "r²SCAN relaxation and search for lower states of the perfect supercell, in the DFT code (96 atoms): 91 s on 16 vCPUs (AMD EPYC).", "r²SCAN relaxation and search for lower states, in the DFT code (96 atoms): 189 s on 16 vCPUs (Intel Xeon).", "RPBE relaxation and search for lower states of the perfect supercell, in the DFT code (96 atoms): 55 s on 16 vCPUs (AMD EPYC).", "RPBE relaxation and search for lower states, in the DFT code (96 atoms): 102 s on 16 vCPUs (Intel Xeon)."]}